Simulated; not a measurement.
{"formula": "ZrNiSi", "space_group": "Pnma", "property": "Bader charges", "method": {"name": "r²SCAN, with Bader's analysis of the density", "program": "our DFT code", "known_error": "In our tests on over 100 crystals, our DFT code's and VASP's mean charges of an element differed by 0.01 e in the median, and by about 0.3 e at most, in perchlorates, where our DFT code's match a calculation with all the electrons."}, "notes": ["A Bader charge is not an oxidation state: in a salt it's usually smaller, and in an alloy it also counts how the atoms share the space.", "Our own script averages the atoms' charges, and gives any maximum of the density on a bond between two like atoms of a non-metal or metalloid to those atoms.", "Electrons between the atoms, as in an electride, count as an atom's unless the density has a maximum there."], "caution": "The crystal's structure or ground state is in some doubt; see the notes after the results.", "values": {"mean_charges_e": {"Zr": 1.55, "Ni": -0.64, "Si": -0.91}, "mean_basin_volumes_Å3": {"Zr": 13.6, "Ni": 13.8, "Si": 17.1}}, "structure": {"cell": {"a": 6.467, "b": 3.799, "c": 7.252}, "sites": [["Zr", "4c", 0.0152, 0.25, 0.187], ["Ni", "4c", 0.1396, 0.25, 0.5613], ["Si", "4c", 0.2747, 0.25, 0.8885]], "relaxed_in": "r²SCAN", "starting_structure": "a calculated one from the Materials Project"}, "ground_state": {"method": "r²SCAN", "program": "our DFT code", "energy_above_hull_meV_per_atom": 0, "magnetic_order": "none"}, "notes_on_the_results": {"notes": ["The remaining notes are on the crystal's structure and ground state.", "Learned potentials relaxed some other structures of this formula and put them higher, and DFT didn't calculate them, so one may still be lower."]}, "run_times": {"this_property": ["Our DFT code, r²SCAN single point with Bader charges (12 atoms, 500 k-points): 25 s on 4 vCPUs (AMD EPYC)."]}}